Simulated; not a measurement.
{"formula": "Mg3Zn8Sn", "space_group": "P3m1", "property": "Mössbauer parameters", "of": {"nucleus": "119Sn"}, "method": {"name": "r²SCAN", "program": "dft", "known_error": "In our tests its isomer shifts missed 27 measured ones by 0.12 mm/s on average, and its splittings were typically a quarter off, and too large for tin(II)."}, "notes": ["The parameters are for atoms at rest. Velocities are for the γ ray of 23.87 keV. The splitting has the sign of eQVzz, for the excited level's tabulated quadrupole moment Q of −132 mb (Stone, IAEA, INDC(NDS)-0833, 2021).", "The isomer shift is against CaSnO₃ or SnO₂, from the density at the nucleus by a straight line that is fitted to the measured shifts of 27 sites. How well it ranks similar crystals hasn't been tested.", "Spin–orbit coupling is left out, which can move the gradients at and beside Sn. In our tests it moved some heavy elements' by next to nothing, and Bi's in Bi₂Se₃ by over half.", "The remaining notes are on the crystal's structure and ground state.", "r²SCAN puts grey tin, the reference for Sn, about 0.1 eV per atom too far below white tin, the metal (against the real difference in Mehl et al., arXiv:2010.07168). So a metal's formation energy can be about 0.1 eV too high for each Sn atom, as our fit to measured intermetallics also finds, with a wide scatter. That changes its energy above the hull only where elemental Sn is a competing phase."], "values": {"sites": {"Sn": {"isomer_shift_mm_per_s": 2.63, "quadrupole_splitting_mm_per_s": -0.05, "Vzz_1e21_V_per_m2": 0.65, "asymmetry": 0, "Vzz_axis": "along c (towards a neighbouring Mg)"}}}, "structure": {"cell": {"a": 5.186, "c": 8.588}, "sites": [["Mg", "1a", 0, 0, 0], ["Mg", "1a", 0, 0, 0.3653], ["Mg", "1b", "1/3", "2/3", 0.4911], ["Zn", "1c", "2/3", "1/3", 0.4354], ["Zn", "1c", "2/3", "1/3", 0.9347], ["Zn", "3d", 0.4983, 0.5017, 0.1875], ["Zn", "3d", 0.8366, 0.1634, 0.6758], ["Sn", "1b", "1/3", "2/3", 0.8675]], "relaxed_in": "r²SCAN", "starting_structure": "a calculated one from the Alexandria database"}, "ground_state": {"method": "r²SCAN", "program": "dft", "energy_above_hull_meV_per_atom": 56, "magnetic_order": "none"}, "notes_on_the_results": {"notes": ["At Sn, a coarser mesh of k-points changes the quadrupole splitting by 0.01 mm/s.", "By Löwdin's projections, Sn's valence shell holds 1.87 s and 3.74 p electrons, of which the p orbital along the axis of Vzz holds 1.25 electrons, and the two across it 1.25 each on average. These counts move charge from anions to cations, so they compare only between sites with like neighbours, and to about 0.03 electron. In our tests an imbalance of under 0.2 electron followed the gradient poorly. In a few test crystals an s electron was worth about +3.6 mm/s of shift, and a p electron −0.4."]}, "run_times": {"this_property": ["r²SCAN single point with electric field gradients (12 atoms, 1,125 k-points): 21 s on 16 vCPUs (AMD EPYC).", "r²SCAN single point with electric field gradients (12 atoms, 450 k-points): 41 s on 4 vCPUs (AMD EPYC).", "r²SCAN single point (12 atoms, 576 k-points): 55 s on 4 vCPUs (AMD EPYC).", "Together these used 12 vCPU-minutes."]}}